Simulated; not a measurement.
{"material": "amorphous Zr₄₈Ti₂₁Ga₁₆Al₁₅ oxide", "nominal_atomic_percent": {"Al": 5.27, "Ga": 5.62, "O": 64.85, "Ti": 7.38, "Zr": 16.87}, "how_its_cells_were_made": "The learned potential PET-MAD-S 1.6 cooled 6 melts of about 100 atoms (starting temperature 3500 to 3900 K) at 78 to 86 K/ps, with its pressure corrected to DFT's, to 45% of their starting temperature, and then to 300 K in a few ps. VASP, in r²SCAN+rVV10 without spin, then relaxed each glass's atoms and volume at 0 K. Springs kept the hot anions from pairing. So fast a quench leaves more disorder than a real glass has, and the composition may really crystallise or unmix.", "cell": "Number 1 of 6. One cell's values scatter about the glass's.", "atoms_in_the_cell": {"Al": 5, "Ga": 5, "O": 65, "Ti": 8, "Zr": 17}, "structure": {"method": "A learned potential's quench, last relaxed in r²SCAN+rVV10 by our DFT code.", "cubic_cell_side_angstrom": 10.66, "positions_angstrom": {"Al": [[7.67, 3.63, 1.42], [9.87, 0.87, 7.52], [1.99, 9.93, 8.42], [7.95, 5.67, 6.77], [3.49, 9.66, 0.57]], "Ga": [[0.7, 6.06, 1.57], [5.16, 0.44, 8.8], [7.95, 9.65, 9.95], [3.73, 4.28, 3.67], [7.75, 2.29, 9.35]], "O": [[3.44, 0.49, 8.01], [8.74, 10.22, 7.92], [0.16, 4.07, 6.17], [4.46, 4.46, 5.36], [9.56, 1.45, 5.83], [4.43, 0.67, 4.75], [2.16, 1.95, 5.64], [6.05, 0.23, 2.7], [3.8, 8.12, 10.1], [0.93, 0.56, 7.76], [6.24, 9.56, 8.84], [0.61, 1.26, 3.3], [3.57, 2.61, 2.96], [1.12, 9.03, 2.12], [3.85, 3.06, 7.57], [3.29, 7.35, 5.25], [0.63, 5.94, 8.24], [6.19, 1.98, 8.41], [2.4, 9.7, 4.66], [3.15, 8.75, 7.57], [8.28, 7.45, 6.48], [8.1, 3.8, 6.86], [8.0, 7.8, 9.45], [4.18, 8.54, 1.85], [8.77, 5.68, 8.45], [7.97, 5.39, 1.42], [7.23, 4.05, 3.28], [1.31, 3.22, 8.59], [3.11, 0.26, 1.94], [10.55, 6.48, 3.22], [8.78, 5.44, 5.11], [9.43, 2.26, 8.56], [6.09, 6.92, 1.28], [7.96, 9.84, 5.06], [2.32, 6.71, 2.2], [0.8, 4.21, 1.37], [7.29, 9.56, 1.08], [9.89, 9.38, 10.26], [5.58, 9.11, 4.41], [5.48, 6.2, 9.59], [9.38, 10.62, 2.14], [1.99, 4.73, 4.04], [0.79, 8.53, 8.09], [10.38, 6.6, 0.17], [7.7, 7.48, 3.16], [5.87, 10.56, 6.5], [3.64, 6.21, 7.65], [6.2, 5.41, 6.95], [5.48, 7.92, 6.87], [2.72, 5.4, 10.57], [10.05, 3.62, 3.66], [10.43, 8.98, 4.42], [0.67, 6.81, 5.47], [4.72, 0.17, 10.61], [4.76, 5.13, 2.37], [5.81, 6.48, 4.36], [9.01, 2.5, 1.46], [7.92, 0.82, 10.42], [7.99, 1.39, 3.69], [0.9, 1.79, 0.66], [3.78, 2.76, 10.66], [6.49, 2.31, 1.38], [2.02, 9.98, 10.21], [7.53, 3.9, 10.2], [6.47, 2.3, 5.41]], "Ti": [[0.35, 4.99, 4.57], [4.82, 6.26, 5.81], [0.02, 2.66, 2.07], [6.34, 0.5, 4.66], [2.39, 2.02, 7.37], [4.61, 7.49, 8.56], [7.7, 0.73, 1.69], [6.62, 5.76, 2.84]], "Zr": [[7.35, 6.0, 10.23], [10.18, 4.14, 7.95], [4.58, 1.66, 1.39], [0.44, 10.34, 0.86], [2.61, 0.97, 3.87], [2.05, 3.56, 10.44], [10.06, 7.47, 9.17], [6.1, 8.73, 2.48], [8.4, 3.2, 4.89], [4.17, 9.45, 5.77], [1.62, 7.98, 3.76], [1.86, 7.07, 7.1], [7.28, 9.19, 7.0], [9.09, 7.46, 4.55], [5.66, 3.4, 6.89], [9.64, 0.18, 4.21], [3.99, 6.57, 0.93]]}}, "density": {"method": "The volume that VASP's r²SCAN+rVV10 gave after the learned potential's quench.", "known_error": "It was 4% from the measured density (root mean square) in 45 oxide glasses and dense films.", "g_per_cm3": 4.74}, "thermal_conductivity": {"method": "Calculated by the harmonic theory of Allen and Feldman, in r²SCAN+rVV10 without spin, by our plane-wave PAW DFT code. That relaxed the cell's atoms again at its volume, to 0.003 eV/Å, and found its force constants by perturbation theory, at 500 eV and Γ. They were interpolated to 4×4×4 wavevectors, with the long-ranged forces of the Born charges. A mode's diffusivity sums its couplings to the others by the heat flux, and we gave that sum's delta function a Gaussian's standard deviation of 1.2 meV, which is four spacings of the lower half of the modes. The modes have Bose–Einstein statistics, and the structure is frozen at every temperature. Anharmonicity, the long free paths of sound waves, any electrons' heat and a film's interfaces are left out.", "known_error": "It usually reads low, and it failed its check on films. For about 55 bulk oxide glasses at room temperature, it gave a median 0.8 of the measured value, and 0.65 to 1.1 for eight in ten. About a quarter of those were measured as diffusivities, which we multiplied by our own heat capacities. For 19 oxide and nitride films the median was 0.8 too, but that range was 0.5 to 1.6, and it predicted the changes between one laboratory's films no better than assuming none. In–Zn and In–Ga–Zn oxides read 0.45 to 0.75, and no oxide of Hf or Zr could be checked. Other temperatures are nearly unchecked, and the cold values can be much lower still, as Si₃N₄'s was at 100 K.", "at_300_k_w_per_m_k": 1.04, "along_x_y_and_z_at_300_k_w_per_m_k": [1.0, 1.16, 0.973], "by_temperature_w_per_m_k": {"100 K": 0.485, "150 K": 0.699, "200 K": 0.854, "250 K": 0.964, "300 K": 1.04, "400 K": 1.14, "500 K": 1.2, "600 K": 1.23}}, "dielectric_response": {"method": "Perturbation theory in r²SCAN+rVV10 by our DFT code, on a shifted 2×2×2 mesh, with the ions' part from the harmonic modes at Γ. One soft mode can dominate that part in a cell.", "known_error": "These weren't themselves checked against measurements. In 356 oxide cells both constants were a median 2% above those of a method in VASP, whose static constant erred by about 25% against measured oxides. That one was 1.6 to 1.8 times too high for five of nine films with much La or Zr, and only 0.4 to 0.6 of the four highest measured constants, those of Nb₂O₅, SrTa₂O₆, LaLuO₃ and a bismuth borate.", "electronic_dielectric_constant": 4.4, "static_dielectric_constant": 19.5, "mean_born_charges_e": {"Al": 3.07, "Ga": 3.35, "O": -2.41, "Ti": 4.78, "Zr": 5.06}}, "run_times": ["r²SCAN+rVV10 relaxation, perturbation theory with a field and Allen–Feldman sums in our DFT code (100 atoms): 511 s on 16 vCPUs (AMD EPYC)."]}